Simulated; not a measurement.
{"title": "A matched pair for the selective deposition of Mo: Mo(PhEt)₂, with pyridine as the inhibitor, on TiN(100) and on SiO₂", "precursor": "Mo(PhEt)₂ [bis(ethylbenzene)molybdenum]", "inhibitor": "pyridine", "co-reactant": "H₂ [hydrogen]", "series": ["Selective deposition: each precursor, after pyridine, on two surfaces. The first is bare TiN(100), and the second is amorphous SiO₂ with 4.1 OH per nm²", "Selective deposition: Mo(PhEt)₂ [bis(ethylbenzene)molybdenum], after each inhibitor, on two surfaces. The first is bare TiN(100), and the second is amorphous SiO₂ with 4.1 OH per nm²"], "method": "Plane-wave PAW DFT, on periodic slabs. Learned potentials quenched any glass and proposed the poses and paths, and r²SCAN+rVV10 refined the lowest, so it gives the structures, bond lengths and charges. The other functionals' energies are single points on those structures, with hybrids only where the slab has a gap. A lower pose or path may exist, and only a few sorts of first reaction were searched. On a layer those were up to three sorts at what is left of the surface, and one attack on the inhibitor.", "known_errors": "Such calculations failed our test of whether they predict a measured selectivity. A kinetic rule, which we fixed beforehand, turned their energies into a call of growth on one surface, on the other, or with no selectivity. It was right for 22 of 50 published cases (44%), where always saying “no selectivity” is right for 25. Of the 25 selective cases it got 6 and had 3 backwards, and it called 9 of the other 25 selective. Where all the functionals agreed it was right for 19 of 38. On 24 further cases it got 11, as does that same guess. This tests the slabs, the energies and that rule together, and says nothing of any one energy's accuracy. The simpler comparisons of rates that are given here weren't tested themselves, and neither they nor the methods' agreement should be read as a forecast of whether or where a film grows. Each surface is one small, ideal patch, which is taken to stay as it is. A rate is that of the most reactive site that was found, however scarce, so a face with few such sites can seem as reactive as one with many. Steps, grain boundaries, dirt, later reactions, the precursor's decomposition in the gas and the growth of nuclei are left out, so a ratio of first steps' rates isn't a film's selectivity. This method's transition states missed our check against measurements: r²SCAN+rVV10 put 18 of 19, mostly of small molecules on silicon and metals, lower against the gas than experiments do, and was off by 0.38 eV on average (76% of their mean size, or 3.7 decades in a rate at 250 °C), and rev-vdW-DF2 by 0.30 eV (59%). A second check judged r²SCAN+rVV10's mean errors by pass marks that we fixed beforehand. Its measurements are mostly of small molecules, and its desorptions mostly of weakly bound ones, near 200 K. The 55 free-energy barriers to desorption from metals were 22% off, mostly too high, which passes, but is no better than guessing one value for all (rev-vdW-DF2 was 30% off, mostly too low, and misses). Without Au and Ag r²SCAN+rVV10's error is 32%, which would miss. The 31 on bare oxides and graphite were 18% off, which passes (rev-vdW-DF2 was 29% off, and misses). The 20 prefactors of desorption were 1.5 decades off, mostly too high, which only just passes, but is no better than guessing one value for all. The 16 free-energy barriers to a first reaction on metals were 26% off, mostly too low, which misses (rev-vdW-DF2 was 26% off, mostly too low, and misses). The 14 free-energy barriers to a layer's decomposition on metals were 51% off, mostly too high, which misses, and is no better than guessing one value for all (rev-vdW-DF2 was 50% off, and misses). The worst was four times too high, in a perfect layer that left its fragments no free site, and 3 more layers gave no value. The 10 chances that a precursor reacts at a collision were 4.2 decades off, too high in 8, which misses, and is no better than guessing one value for all (rev-vdW-DF2 was 4.0 decades off, too high in 8, and misses). About half of those references are our estimates from the dose that saturates a face, whereas the calculation is for its best site. The 12 chances that H₂ or CH₄ reacts at a collision with a metal were 1.6 decades off, too high in 12, which passes (rev-vdW-DF2 was 1.0 decades off, too high in 10, and passes). The 43 full layers' densities were 27% off, which misses. On metals the outcome was right for 42 of 43 molecules that react on heating, and 18 of 27 that leave whole, which misses. Another 5 of its slowest cases hadn't ended. No rate was checked for a precursor of Mo, Ru or Hf, on a native oxide, or for any precursor on a layer. The SiO₂ slab isn't in its lowest form. The values here count from the slab as it was prepared, unless they say otherwise.", "definitions": "Energies are electronic ones, in eV, with no zero-point term. A binding energy, a top and a reaction energy count from the surface and the molecule apart, and are negative where they lie lower. A reaction's top is its highest saddle, or what stands in for one, and its products may lie higher still. Its barrier is that top above the whole molecule's bound state, as it's given. No barrier was searched between that state and the gas or a path's start, so the desorption barrier is taken as the binding's size. A reaction's values are those of the site where its path was followed, and its product may lie lower at another. A table of the fastest reaction's rates takes each method's own fastest at each temperature. But on a layer each reaction's way in from the gas was followed too, and gives the top where it's the harder step. A layer's loss counts from the intact layer, with any co-reactant apart. It's that of one of the better-held molecules, so a weaker one may go sooner, and the last ones later. A method that has no value for it is given r²SCAN+rVV10's in the fates. Those and the uptakes are a freshly dosed layer's, before any co-reactant. A star marks what is bound to the surface, and ·H a molecule or ligand that has taken up a hydrogen.", "rates": {"about": "Rates are by transition-state theory, from each named method's energies on r²SCAN+rVV10's structures, with a value for each temperature. The spread is the range of the methods' logarithms. rev-vdW-DF2 and optB88-vdW are close kin, so their agreement shows little. Gases are ideal, with their translation, rigid rotation, symmetry number and spin. Calculated vibrations are r²SCAN+rVV10's harmonic ones, of the whole molecule and of the surface's light atoms that it engages. A small imaginary one counts as real, and any under 50 cm⁻¹ is raised to that. Estimated vibrations come from a rule of ours, which turns a gas's rigid motions into soft vibrations and is fitted to calculated ones, so their prefactors are only typical ones. On 919 calculated states, most of them outside that fit, it misses the free energy's thermal part by 12% on average (about 13-fold in a rate at 280 °C), and by far more with bulky ligands, so it's shifted to match a like calculated state where there is one. For a bulky precursor that is bonded or reacting on an insulator's layer, that shift instead comes from fits of ours to how tightly its structure is held, made on about 4,000 calculated states. With each face left out in turn, they miss those states' thermal part by 5% on average (about threefold in a rate at 250 °C). They're less sure in the most crowded states, and at a top that is no saddle. On a conductor's layer the same fits are used, and are less sure, since they were made on insulators. They're corrected there by half of their mean miss on the clean face, for that precursor or else for others. Every site is taken to cover 0.2 nm², to match the calculated one, to ignore its neighbours and to trap each molecule that strikes it while it's empty. Desorption follows from that by detailed balance. “At once” marks a constant over kT/h, about 10¹³ s⁻¹, where this theory fails and no spread is given. A reaction's rate is how fast an unreacted site is converted for good, if that were its only reaction. A product can fall back until its by-product leaves, or until a further step uses it up, which is assumed to take a second. Only the time that a site spends unreacted is counted, so a rate can exceed that step's. A layer's group that leaves as a molecule counts as lost only once it's in the gas. An H atom that splits off an arriving molecule on a metal is assumed not to return. The rate includes the wait for a molecule, so it can't exceed the collisions, and methods that all reach that limit may still differ on the barrier. Tunnelling, other conformers and a weakly bound molecule's free gliding are left out, so the spread isn't the whole error. These are single steps on an ideal face, and not rates of growth.", "celsius": [150, 250, 350], "pressures_Pa": {"precursor": 10, "inhibitor": 100, "co-reactant": 100}}, "surfaces": {"TiN(100)": {"is": "bare TiN(100)", "work_function_eV": {"r²SCAN+rVV10": 2.79}}, "SiO₂": {"is": "amorphous SiO₂ with 4.1 OH per nm²", "note": "This is one patch of 1.5 nm² of one glass, whose sites differ from each other and from other patches'. It has strained small rings, and hollows about 5 Å deep.", "slab's_band_edges_from_the_vacuum_eV": {"r²SCAN+rVV10": {"highest_filled": -8.15, "lowest_empty": -1.93}, "HSE06-D3(BJ)": {"highest_filled": -9.09, "lowest_empty": -1.75}}}}, "precursor_on_the_clean_surfaces": {"SiO₂": {"cell": "1.45 nm², 101 atoms before the gas, 1×1 k-points and 540 eV", "whole_molecule": {"held_by": "no bond or hydrogen bond, going by distances", "shortest_distances_Å": {"its Mo to the face's H": 2.83}, "bader_charge_of_the_bound_molecule_e": 0.12, "binding_energy_eV": {"r²SCAN+rVV10": -1.25, "rev-vdW-DF2": -1.07, "optB88-vdW": -1.46, "HSE06-D3(BJ)": -1.32, "ωB97M-V": -1.36, "spread": "0.39 eV (31%)"}, "vibrations": "calculated", "desorption": {"log10_prefactor_per_second_at_250_C": 18.4, "log10_rate_constant_per_second": {"r²SCAN+rVV10": [5.3, 7.8, 9.5], "rev-vdW-DF2": [7.4, 9.5, 10.9], "optB88-vdW": [2.8, 5.8, 7.8], "HSE06-D3(BJ)": [4.4, 7.1, 8.9], "ωB97M-V": [4.0, 6.8, 8.6], "spread": [4.6, 3.7, 3.1]}}}, "fastest_reaction_by_r²SCAN+rVV10_at_250_C": {"equation": "O–H* + Mo(PhEt)₂ → O–Mo(PhEt)(PhEt·H)*", "doubts": ["Its top is the highest structure on the lowest way through all that DFT's search calculated, and may be no true saddle.", "Some of these results are doubtful; see the notes after them."], "sort": "addition of the face's O–H to its PhEt ligand and its Mo", "lengths_at_its_top_Å": {"O–H, parting": 2.18, "H–C, forming": 1.13, "Mo–O, forming": 3.33}, "bader_charge_of_the_gas's_atoms_at_its_end_e": 0.81, "barrier_eV": {"r²SCAN+rVV10": 1.15, "rev-vdW-DF2": 1.02, "optB88-vdW": 0.96, "HSE06-D3(BJ)": 1.23, "spread": "0.27 eV (23%)"}, "top_eV": {"r²SCAN+rVV10": -0.1, "rev-vdW-DF2": -0.05, "optB88-vdW": -0.5, "HSE06-D3(BJ)": -0.09, "spread": "0.45 eV (450%)"}, "vibrations": "calculated", "log10_prefactor_per_second_at_250_C": 12.7, "notes_on_the_results": {"doubts": ["An approximate top stands in for its transition state, so its rate is rough. By r²SCAN+rVV10 at 250 °C its product mostly falls back, so its rate rests on the assumed further step, and would be higher if that is quicker.", "Its reaction energy is that of a lower form of the product, to which no way was calculated."]}}, "log10_rate_of_the_fastest_reaction_per_site_per_second": {"r²SCAN+rVV10": [-3.3, -5.6, -7.2], "rev-vdW-DF2": [-4.7, -6.8, -8.2], "optB88-vdW": [-0.4, -2.2, -4.4], "HSE06-D3(BJ)": [-4.4, -6.4, -7.9], "spread": [4.3, 4.6, 3.8]}, "other_reactions": [{"equation": "Mo(PhEt)₂ → Mo(PhEt)* + PhEt", "doubts": ["Some of these results are doubtful; see the notes after them."], "r²SCAN+rVV10": {"reaction_energy_with_the_by_product_in_the_gas_eV": 1.58}, "notes_on_the_results": {"doubts": ["Its top is a constrained structure, and no saddle."]}}]}}, "inhibitor_on_the_clean_surfaces": {"TiN(100)": {"cell": "1.16 nm², 104 atoms before the gas, 3×3 k-points and 510 eV", "whole_molecule": {"held_by": "1 bond between its N and the face's Ti and 1 bond between its C and the face's Ti", "shortest_distances_Å": {"its N to the face's Ti": 2.06, "its C to the face's Ti": 2.26}, "its_most_stretched_bond": "C–C, by 6%", "bader_charge_of_the_bound_molecule_e": -1.06, "binding_energy_eV": {"r²SCAN+rVV10": -1.34, "rev-vdW-DF2": -0.94, "optB88-vdW": -1.07, "spread": "0.40 eV (30%)"}, "vibrations": "calculated", "desorption": {"log10_prefactor_per_second_at_250_C": 18.2, "log10_rate_constant_per_second": {"r²SCAN+rVV10": [2.6, 5.6, 7.6], "rev-vdW-DF2": [7.4, 9.5, 10.9], "optB88-vdW": [5.8, 8.2, 9.8], "spread": [4.8, 3.9, 3.3]}}}, "fastest_reaction_by_r²SCAN+rVV10_at_250_C": {"equation": "pyridine → C₅H₄N* + H*, by C–H scission, on the face's metal atoms", "doubts": ["Some of these results are doubtful; see the notes after them."], "sort": "scission of one of its C–H bonds on the face's metal atoms", "lengths_at_its_top_Å": {"C–H, parting": 1.75}, "bader_charge_of_the_gas's_atoms_at_its_end_e": -1.12, "barrier_eV": {"r²SCAN+rVV10": 1.31, "rev-vdW-DF2": 1.15, "optB88-vdW": 1.15, "spread": "0.16 eV (12%)"}, "top_eV": {"r²SCAN+rVV10": -0.03, "optB88-vdW": 0.08}, "reaction_energy_eV": {"r²SCAN+rVV10": -0.69, "rev-vdW-DF2": -0.35, "optB88-vdW": -0.56, "spread": "0.34 eV (49%)"}, "vibrations": "calculated", "log10_prefactor_per_second_at_250_C": 14.2, "notes_on_the_results": {"doubts": ["By r²SCAN+rVV10 at 250 °C its H could return within a second, so its rate holds only if that H is carried off."]}}, "log10_rate_of_the_fastest_reaction_per_site_per_second": {"r²SCAN+rVV10": [-0.3, 2.1, 2.1], "rev-vdW-DF2": [-0.3, 0.0, 0.2], "optB88-vdW": [1.2, 1.3, 1.3], "spread": [1.5, 2.1, 1.9]}, "other_reactions": [{"equation": "pyridine → C₅H₄N* + H*, by C–H scission, with the H going to the face's N", "r²SCAN+rVV10": {"reaction_energy_eV": -0.17}, "notes_on_the_results": {"doubts": ["At 250 °C its product mostly falls back."]}}]}, "SiO₂": {"cell": "1.45 nm², 101 atoms before the gas, 1×1 k-points and 540 eV", "whole_molecule": {"held_by": "1 hydrogen bond between its N and the face's H", "shortest_distances_Å": {"its N to the face's H": 1.55}, "bader_charge_of_the_bound_molecule_e": 0.1, "binding_energy_eV": {"r²SCAN+rVV10": -1.17, "rev-vdW-DF2": -1.15, "optB88-vdW": -1.32, "HSE06-D3(BJ)": -1.28, "ωB97M-V": -1.12, "spread": "0.20 eV (17%)"}, "vibrations": "calculated", "desorption": {"log10_prefactor_per_second_at_250_C": 16.7, "log10_rate_constant_per_second": {"r²SCAN+rVV10": [3.8, 6.3, 7.9], "rev-vdW-DF2": [4.1, 6.5, 8.1], "optB88-vdW": [2.1, 4.9, 6.8], "HSE06-D3(BJ)": [2.5, 5.3, 7.1], "ωB97M-V": [4.4, 6.7, 8.3], "spread": [2.3, 1.8, 1.5]}}}, "reactions": "None was found, of the sorts that are searched."}}, "inhibitor_layers": {"TiN(100)": {"form": "a layer of C₅H₄N from pyridine, held by C–Ti and N–Ti bonds (pyridine → C₅H₄N* + ½ H₂)", "doubts": ["Some of these results are doubtful; see the notes after them."], "molecules_in_the_cell": 8, "molecules_per_nm2": 4.5, "height_Å": 5.4, "bonds_to_the_face": {"C–Ti": {"for_each_molecule": 1.0, "mean_Å": 2.22}, "N–Ti": {"for_each_molecule": 1.0, "mean_Å": 2.19}}, "share_of_the_face_hidden_from_above": 0.89, "widest_opening_from_above_Å": 1.6, "widest_opening_with_one_missing_Å": 2.1, "energy_of_adding_the_first_eV": {"r²SCAN+rVV10": -0.8, "rev-vdW-DF2": -0.61, "optB88-vdW": -0.74, "spread": "0.19 eV (24%)"}, "loss_by_H₂": {"equation": "C₅H₄N* + H₂ → pyridine + H*", "top_eV": {"r²SCAN+rVV10": 0.47, "rev-vdW-DF2": 0.5, "optB88-vdW": 0.54, "spread": "0.07 eV (15%)"}, "reaction_energy_with_the_by_product_in_the_gas_eV": {"r²SCAN+rVV10": 0.79, "rev-vdW-DF2": 0.69, "optB88-vdW": 0.88, "spread": "0.19 eV (24%)"}, "vibrations": "calculated", "log10_rate_per_molecule_per_second": {"r²SCAN+rVV10": [-2.2, -1.1, -0.3], "rev-vdW-DF2": [-2.5, -1.3, -0.6], "optB88-vdW": [-3.0, -1.7, -0.9], "spread": [0.8, 0.6, 0.6]}}, "notes_on_the_results": {"doubts": ["The program warned of the cell with 1 molecule (density in vacuum).", "The program warned of the cell with 2 molecules (density in vacuum).", "The program warned of the cell with 3 molecules (density in vacuum).", "The program warned of the cell with 4 molecules (density in vacuum).", "The program warned of the cell with 5 molecules (density in vacuum).", "The program warned of the cell with 6 molecules (density in vacuum).", "The program warned of the cell with 7 molecules (density in vacuum).", "The program warned of the cell with 8 molecules (density in vacuum).", "The program warned of the cell with 9 molecules (density in vacuum).", "The program warned of the layer with a hole (density in vacuum)."]}}, "SiO₂": {"form": "a layer of whole pyridine molecules (pyridine → pyridine*)", "doubts": ["Some of these results are doubtful; see the notes after them."], "molecules_in_the_cell": 3, "molecules_per_nm2": 2.1, "height_Å": 2.8, "hydrogen_bonds": {"the face's O–H to its N": {"for_each_molecule": 1.0, "mean_Å": 1.63}}, "share_of_the_face_hidden_from_above": 0.55, "widest_opening_from_above_Å": 5.6, "widest_opening_with_one_missing_Å": 5.7, "face's_protons_left_in_the_cell": {"O–H": 6}, "energy_of_adding_the_first_eV": {"r²SCAN+rVV10": -1.17, "rev-vdW-DF2": -1.15, "optB88-vdW": -1.32, "HSE06-D3(BJ)": -1.28, "ωB97M-V": -1.12, "spread": "0.20 eV (17%)"}, "notes_on_the_results": {"doubts": ["By r²SCAN+rVV10 this form wouldn't be taken up in 100 s at 100 Pa and then stay for a second, between 100 and 300 °C, so the layer may not form.", "The layer that we call full hides 55% of the face, not counting the face's own groups, and has an opening 5.6 Å wide. One more molecule can be added, and only our criterion on its energy stops the layer there."]}}}, "precursor_on_a_full_layer": {"TiN(100)": {"cell": "1.78 nm², with 240 atoms in the slab and its layer, 2×2 k-points and a cutoff of 510 eV", "not_searched": ["The clean face's reaction Mo(PhEt)₂ → C₁₆H₁₉Mo* + H*, by C–H scission, with the H going to the face's N wasn't searched here."], "whole_molecule": {"held_by": "no bond or hydrogen bond, going by distances", "shortest_distances_Å": {"its C to an inhibitor's H": 2.64}, "height_of_its_Mo_above_the_undisturbed_layer's_highest_heavy_atom_Å": 3.7, "bader_charge_of_the_bound_molecule_e": 0.01, "binding_energy_eV": {"r²SCAN+rVV10": -0.7, "rev-vdW-DF2": -0.59, "optB88-vdW": -0.88, "spread": "0.29 eV (41%)"}, "vibrations": "estimated", "desorption": {"log10_prefactor_per_second_at_250_C": 18.4, "log10_rate_constant_per_second": {"r²SCAN+rVV10": [11.4, 12.8, "at once"], "rev-vdW-DF2": [12.7, "at once", "at once"], "optB88-vdW": [9.3, 11.1, 12.3], "spread": [3.4, null, null]}}}, "fastest_reaction_by_r²SCAN+rVV10_at_250_C": {"equation": "Mo(PhEt)₂ → C₁₆H₁₉Mo* + H*, by C–H scission, with the H going to an inhibitor's C", "doubts": ["Some of these results are doubtful; see the notes after them."], "sort": "scission of one of its C–H bonds at an inhibitor's C", "lengths_at_its_top_Å": {"C–H, parting": 1.8}, "barrier_eV": {"r²SCAN+rVV10": 2.67, "rev-vdW-DF2": 2.67, "optB88-vdW": 2.67, "spread": "0.00 eV (0%)"}, "reaction_energy_eV": {"r²SCAN+rVV10": 0.23, "rev-vdW-DF2": 0.46, "optB88-vdW": 0.08, "spread": "0.38 eV (165%)"}, "vibrations": "estimated", "log10_prefactor_per_second_at_250_C": 11.5, "notes_on_the_results": {"doubts": ["The search moved inhibitors by up to 1.5 Å across the face, and the energies include that. No barrier to those moves was calculated, so the layer may block more than this shows.", "Other bonds changed too, or an inhibitor was pushed up, and the energies include that."]}}, "log10_rate_of_the_fastest_reaction_per_site_per_second": {"r²SCAN+rVV10": [-26.1, -21.7, -18.8], "rev-vdW-DF2": [-27.4, -22.8, -19.9], "optB88-vdW": [-24.0, -20.0, -17.3], "spread": [3.4, 2.8, 2.6]}}, "SiO₂": "It wasn't calculated, since this layer isn't shown to stay at any of these temperatures, by any of the methods."}, "precursor_on_a_layer_with_one_molecule_missing": {"TiN(100)": {"cell": "1.78 nm², with 230 atoms in the slab and its layer, 2×2 k-points and a cutoff of 510 eV", "not_searched": ["The clean face's reaction Mo(PhEt)₂ → C₁₆H₁₉Mo* + H*, by C–H scission, with the H going to the face's N wasn't searched here."], "whole_molecule": {"held_by": "no bond or hydrogen bond, going by distances", "shortest_distances_Å": {"its H to an inhibitor's H": 2.2}, "height_of_its_Mo_above_the_undisturbed_layer's_highest_heavy_atom_Å": 3.6, "bader_charge_of_the_bound_molecule_e": 0.0, "binding_energy_eV": {"r²SCAN+rVV10": -0.67, "rev-vdW-DF2": -0.58, "optB88-vdW": -0.89, "spread": "0.31 eV (46%)"}, "vibrations": "estimated", "desorption": {"log10_rate_constant_per_second": {"r²SCAN+rVV10": [11.8, "at once", "at once"], "rev-vdW-DF2": [12.9, "at once", "at once"], "optB88-vdW": [9.2, 11.0, 12.1], "spread": [3.7, null, null]}}}, "fastest_reaction_by_r²SCAN+rVV10_at_250_C": {"equation": "Mo(PhEt)₂ → C₁₆H₁₉Mo* + H*, by C–H scission, with the H going to an inhibitor's C", "doubts": ["Some of these results are doubtful; see the notes after them."], "sort": "scission of one of its C–H bonds at an inhibitor's C", "lengths_at_its_top_Å": {"C–H, parting": 1.6}, "barrier_eV": {"r²SCAN+rVV10": 2.14, "rev-vdW-DF2": 2.14, "optB88-vdW": 2.18, "spread": "0.04 eV (2%)"}, "reaction_energy_eV": {"r²SCAN+rVV10": -0.03, "rev-vdW-DF2": 0.2, "optB88-vdW": -0.19, "spread": "0.39 eV"}, "vibrations": "estimated", "log10_prefactor_per_second_at_250_C": 12.2, "notes_on_the_results": {"doubts": ["Its saddle wasn't followed down to the reactants and the products.", "Other bonds changed too, or an inhibitor was pushed up, and the energies include that."]}}, "log10_rate_of_the_fastest_reaction_per_site_per_second": {"r²SCAN+rVV10": [-19.1, -16.1, -15.4], "rev-vdW-DF2": [-20.3, -17.7, -17.3], "optB88-vdW": [-17.0, -14.4, -14.1], "spread": [3.3, 3.3, 3.2]}}, "SiO₂": "It wasn't calculated, since this layer isn't shown to stay at any of these temperatures, by any of the methods."}, "run_times": {"about": "Measured hours of all the calculations that this pair draws on, most of which other records share. A card is a GPU.", "programs": ["dft", "dft", "PET-MAD-S 1.6.0", "dft-python", "simple-dftd3 1.7"], "r²SCAN+rVV10": {"core_hours": 1704.5, "card_hours": 0.91}, "rev-vdW-DF2": {"core_hours": 148.97}, "optB88-vdW": {"core_hours": 193.06}, "HSE06-D3(BJ)": {"core_hours": 0.19, "card_hours": 0.12}, "ωB97M-V": {"core_hours": 0.5, "card_hours": 0.2}, "searches, and other runs": {"core_hours": 687.38, "card_hours": 0.26}}}